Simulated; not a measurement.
{"formula": "Mg4WRh5", "space_group": "P4/mmm", "property": "orbital make-up of the electronic states", "method": {"name": "r²SCAN, with Löwdin's projections of the states", "program": "our DFT code", "known_error": "In our tests on 61 crystals, our DFT code and VASP agreed within 0.05 eV on a centre and 1 point on a share nine times in ten, but another choice of orbitals often changes a share by 10 to 60% of itself, and typically moves a centre by 0.1 eV, or by 0.3 for an early metal's d and 0.7 for a metal's p."}, "notes": ["Our DFT code projects the states on free atoms' orbitals, made orthogonal by Löwdin's method, and our own script averages over energy, so counts and shares are approximate.", "A shell's centre is the mean energy of the middle 80% of its filled states, over all its element's atoms, and its marks are the means around their 10% and 90% points. Its count includes its share of the bonds, so a formally empty shell has one too.", "Energies are from the Fermi level, and states are counted down to −12 eV, or −17 for W 5d. A shell may have gaps between its marks, so its centre is a mean and needn't be a level. Weight in a distant band can pull a mark far out, and the centre too.", "Densities of states are of both spins, and are converged to about 5%, except beside narrow peaks and in dips. Those at the Fermi level are averaged over about 0.1 eV, so beside a steep edge they take in its tail.", "The rest of the states lies in shells that aren't named, such as most elements' outer s, or in no orbital, as between the atoms. Most metals' empty p shells aren't projected on, so their neighbours' counts and shares take in part of that weight.", "These states are calculated without spin–orbit coupling, which would split W 5d."], "structure": {"cell": {"a": 3.032, "c": 15.956}, "sites": [["Mg", "2g", 0, 0, 0.2076], ["Mg", "2g", 0, 0, 0.4022], ["W", "1a", 0, 0, 0], ["Rh", "1d", 0.5, 0.5, 0.5], ["Rh", "2h", 0.5, 0.5, 0.1008], ["Rh", "2h", 0.5, 0.5, 0.3033]], "relaxed_in": "r²SCAN", "starting_structure": "a calculated one from the Alexandria database"}, "values": {"filled_shells": {"W 5d": {"electrons_per_atom": 4.8, "centre_eV": -3.27, "lower_mark_eV": -5.4, "upper_mark_eV": -0.3}, "Rh 4d": {"electrons_per_atom": 8.7, "centre_eV": -2.3, "lower_mark_eV": -4.3, "upper_mark_eV": -0.7}}, "states_at_the_fermi_level_per_eV_per_atom": 0.52, "mean_states_per_eV_per_atom_in_ranges_from_the_fermi_level": {"−1.5 to 0 eV": 1.1, "−0.3 to 0 eV": 0.64, "0 to 0.3 eV": 0.49, "0 to 1.5 eV": 0.45}, "shares_at_the_fermi_level_percent": {"Rh 4d": 53, "W 5d": 24, "the rest": 23}, "states_at_the_fermi_level_per_eV_per_atom_of_its_element": {"W 5d": 1.25, "Rh 4d": 0.55}}, "ground_state": {"method": "r²SCAN", "program": "our DFT code", "energy_above_hull_meV_per_atom": 102, "magnetic_order": "none"}, "notes_on_the_results": {"notes": ["Within 1.5 eV of the Fermi level the density of states, per eV and atom and averaged over about 0.1 eV, is highest (1.59) at −1.00 eV. Within 1.5 eV of the Fermi level it is lowest (0.30) at +0.80 eV."]}, "run_times": {"this_property": ["Our DFT code, r²SCAN single point with density of states (10 atoms, 432 k-points, 2,420-point k-mesh for the density of states): 20 s on 16 vCPUs (Intel Xeon)."]}}